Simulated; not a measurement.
{"formula": "YAu2Si2", "space_group": "I4/mmm", "property": "optical response and colour of a metal", "method": {"name": "r²SCAN", "program": "dft", "known_error": "In our tests on 21 metals, its reflectance near 633 nm missed the measured one by 4 percentage points in the median, but by 19 to 28 in copper, TiN and AuAl₂, and in an earlier test by 38 in VN."}, "notes": ["The spectrum is that of independent particles, without local fields or spin–orbit coupling. The free electrons' damping isn't calculated, but taken as 0.1 eV. The transitions between bands are smeared by 0.1 eV, and their lifetimes, which would smooth peaks and dips, are left out.", "A reflectance is a flat surface's at normal incidence, and the colour is that of its mirror reflection in daylight. They and ε are means over polarisations. The film is free-standing and has that mean ε, and the sunlight is AM1.5G. The sphere is far smaller than the wavelength, and a value for a range is a mean over photon energy. The dip is the lowest clear local minimum from 390 to 750 nm, and its place is only rough.", "r²SCAN puts the filled d bands of Au too high, so any transitions from them begin too low, in a true metal by some tenths of an eV.", "The lowest plasmon is taken as the first energy at which ε₁ rises through zero with an ε₂ under 2, or under 5 if that zero is sharp. The strongest peak of energy loss can lie far higher. Over 8 eV ε₁ often grazes zero, so the plasmon can be many eV wide, and another zero could have counted. Its energy hasn't been tested against measurement."], "values": {"unscreened_plasma_energy_of_free_electrons_eV": 4.99, "least_unscreened_plasma_energy_over_polarisations_eV": 4.92, "polarisation_of_plasmon_and_onset": "none, as they are those of the mean ε", "lowest_plasmon_eV": 15.47, "interband_onset_eV": null, "reflectance_percent": {"450 nm": 51, "550 nm": 50, "633 nm": 47, "650 nm": 47}, "permittivity_at_633_nm": {"ε1": 5.1, "ε2": 16}, "dip_in_reflectance": {"wavelength_nm": 650, "reflectance_percent": 47}, "interband_ε2": {"0.5 eV": 5.7, "0.75 eV": 28, "1 eV": 29, "1.25 eV": 27, "1.5 eV": 21, "2 eV": 17, "3 eV": 18, "5 eV": 7.1}, "colour_CIELAB": {"L*": 76, "a*": -2, "b*": -1, "C*": 2}, "sunlight_absorbed_by_an_opaque_piece_percent": 45, "daylight_through_a_10_nm_film_percent": 24, "width_of_hyperbolic_range_eV": 0.0, "absorption_of_a_small_sphere_in_water_um2_per_um3": {"400 to 700 nm": 13, "700 to 1350 nm": 6.2}, "mean_interband_ε2_from_800_to_2500_nm": 24}, "structure": {"cell": {"a": 4.248, "c": 10.183}, "sites": [["Y", "2a", 0, 0, 0], ["Au", "4d", 0, 0.5, 0.25], ["Si", "4e", 0, 0, 0.3875]], "relaxed_in": "r²SCAN", "starting_structure": "a calculated one from the Materials Project"}, "ground_state": {"method": "r²SCAN", "program": "dft", "energy_above_hull_meV_per_atom": 7, "magnetic_order": "none"}, "notes_on_the_results": {"notes": ["The free electrons' plasma energy is 4.99 eV (5.0 across c and 4.9 along c). The mean ε₁ first rises through zero at 1.69 eV, but with an ε₂ of 17 that is too damped to count as a plasmon. The lowest zero that is sharp, or has little loss, is the plasmon at 15.47 eV.", "Up to 8 eV, the mean ε₂ of the transitions between bands has local peaks of 30 at 0.9 eV and 19 at 2.3 eV. It is already over 1 at 0.3 eV, the lowest energy that is looked at, so no onset is given. A clear window, in which it stays under 1 just above the plasmon, is looked for only where the plasmon lies under 5 eV.", "At 633 nm, by axis, ε is 7.8 + 16i across c and −0.27 + 16i along c. Depending on the polarisation, it reflects 45% across c and 51% along c, a contrast of 5 points by the unrounded values.", "The absorption of a small sphere of it in water has no strong, clear peak between 0.5 and 5 eV, but rises to 72 μm² per μm³ by 5 eV. The sphere's plasmon needs ε₁ near −3.5 and a small ε₂.", "From 0.67 eV to 1.15 eV, ε₁ is negative for one polarisation and positive for another, and that is the widest of several such stretches. But to count as hyperbolic it has to be larger in size than ε₂ in both, and no such range is 0.05 eV wide. Within that stretch it comes nearest at 1.00 eV, where ε is −4.7 + 29i across c and 5.7 + 38i along c."]}, "run_times": {"this_property": ["r²SCAN single point with independent-particle optics (5 atoms, 600 k-points, 33 empty bands): 94 s on 4 vCPUs (AMD EPYC)."]}}